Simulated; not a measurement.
{"formula": "WMo2Te2Se4", "space_group": "P3m1", "property": "spin–orbit splittings at the band edges", "method": {"name": "r²SCAN with spin–orbit coupling", "program": "dft", "known_error": "In our tests on 11 semiconductors with no atom heavier than tellurium, r²SCAN's split-off energies were typically 5% under the measured ones (in Carrier and Wei, arXiv:cond-mat/0403409), while its gaps are usually too narrow, and its spin splittings have had only one test against measurement (Sakano et al., arXiv:1205.3005)."}, "notes": ["The bands, and so the gap, were made self-consistent with spin–orbit coupling, with no atom moved.", "The remaining notes are on the crystal's structure and ground state.", "Without spin–orbit coupling, a narrow gap in r²SCAN+rVV10 of a compound of Sb, Te, Hg or Tl can be too wide as well as too narrow."], "structure": {"cell": {"a": 3.375, "c": 20.889}, "sites": [["W", "1a", 0, 0, 0], ["Mo", "1a", 0, 0, 0.3604], ["Mo", "1b", "1/3", "2/3", 0.689], ["Te", "1b", "1/3", "2/3", 0.2714], ["Te", "1b", "1/3", "2/3", 0.4494], ["Se", "1a", 0, 0, 0.6107], ["Se", "1a", 0, 0, 0.7673], ["Se", "1b", "1/3", "2/3", 0.0785], ["Se", "1b", "1/3", "2/3", 0.9215]], "relaxed_in": "r²SCAN+rVV10", "starting_structure": "a calculated one from the Alexandria database"}, "values": {"r²SCAN_gap_without_the_coupling_eV": 0.62, "r²SCAN_gap_with_the_coupling_eV": 0.55, "valence_top_at": "H", "conduction_bottom_at": "H", "valence_spin_splitting_meV": 210, "conduction_spin_splitting_meV": 19}, "ground_state": {"method": "r²SCAN+rVV10", "program": "dft", "energy_above_hull_meV_per_atom": 39, "magnetic_order": "none"}, "notes_on_the_results": {"notes": ["Without the coupling, neither edge is a threefold level that lies clear of the other bands, so no split-off energy is given.", "Spins at the valence edge: the band's two branches lie 205 meV apart, with their spins along [0 0 1]. The edge is a valley away from the k-points at which time reversal makes them meet, so it has no linear coefficient. Of such points the band comes nearest to the edge at L, 50 meV lower, near which its branches part by 2αk, with α of 0.81 eV Å along [0 1 0] and next to nothing across it.", "Spins at the conduction edge: the band's two branches lie 19 meV apart, with their spins along [0 0 1]. The edge is a valley away from the k-points at which time reversal makes them meet, so it has no linear coefficient."]}, "run_times": {"this_property": ["r²SCAN single point, 2 runs (9 atoms): 11 s (98 k-points) and 18 s (242 k-points) on 4 vCPUs (AMD EPYC).", "r²SCAN single point with band energies, 2 runs (9 atoms, 144 k-points): 26 s (bands at 49 k-points) and 37 s (bands at 102 k-points) on 4 vCPUs (AMD EPYC).", "r²SCAN+SOC single point with band energies (9 atoms, 144 k-points, with a search for the band edges over many further k-points): 41 s on 16 vCPUs (AMD EPYC).", "Together these used 17 vCPU-minutes."]}}